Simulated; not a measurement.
{"series": "Knocking Si, kicked without its ligands, off α-cristobalite SiO₂(101) with 4.9 F per nm², along the normal, after a modification (1 in the cell, or 0.6 per nm²)", "what_changes": "the modifier, and with it the site", "about": "These values are gathered from the members' own records, and the series may have further members that aren't given here. A pair of members is compared in the methods that have both. The methods disagree on it if two put it in opposite orders, each by more than any stated margin, and it's otherwise too close to tell if one is within that margin. Signs are counted likewise. A percentage is null where the mean size is within the margin. Agreement between methods doesn't show that they're right.", "quantities": [{"quantity": "the least kick that takes it off, in eV", "methods_and_checks": ["Molecular dynamics in r²SCAN in VASP, on few k-points, with each threshold found to within 3%. Where surfaces are compared, each has one site, chosen for its few bonds to the host, and beside a foreign atom if any is. It needn't be the easiest site. A group's atoms all get the same velocity, and the threshold for a recoil of just one of them could be quite different. A sample was searched again in other functionals. Three thresholds in r²SCAN were checked against electron-beam damage. A threshold's largest part is the energy to free an atom, which was checked by 24 elements' cohesive energies, without zero-point or spin–orbit terms. In r²SCAN those are a mean of 0.36 eV (6%) off, and the differences between elements 0.51 eV (25%), of which 94% have the right sign. The three thresholds meet the marks that were set beforehand, and those differences miss theirs, of 20%. Neither check has a surface of this sort, so it's unchecked."], "members": [{"member": "O replaced by 2 F: Si from atom 88, with 4 bonds to F and O", "note": "SiF₂ leaves. Its own record lists doubts.", "r²SCAN": 19.8}, {"member": "added HF: Si from atom 90, with 4 bonds to F and O", "note": "SiF(OH) leaves. Its own record lists doubts.", "r²SCAN": 19.8}]}, {"quantity": "the frozen removal energy, in eV", "methods_and_checks": ["In VASP, on few k-points. The energy to take the kicked atoms far away with every atom frozen, theirs and the slab's, as single points on the r²SCAN structure. The slab and the free atoms are each neutral, and each the lowest that a few starting spins led to. The other methods start from r²SCAN's electronic states, and only rVV10 has long-range dispersion. Nothing relaxes, so it's more than a desorption energy. It can't be measured."], "members": [{"member": "O replaced by 2 F: Si from atom 88, with 4 bonds to F and O", "note": "Its own record lists doubts.", "r²SCAN": 22.98, "r²SCAN+rVV10": 23.1, "PBEsol": 23.21, "RPBE": 21.35, "HSE06": 22.75}, {"member": "added HF: Si from atom 90, with 4 bonds to F and O", "note": "Its own record lists doubts.", "r²SCAN": 21.91, "r²SCAN+rVV10": 22.03, "PBEsol": 22.07, "RPBE": 20.23, "HSE06": 21.83}], "agreement": {"margin": 0.1, "all methods": {"on_each_member's_sign": {"agree": 2, "disagree": 0}, "on_each_pair's_order": {"agree": 1, "disagree": 0}}, "r²SCAN+rVV10 against r²SCAN": {"on_each_member's_sign": {"agree": 2, "disagree": 0}, "on_each_pair's_order": {"agree": 1, "disagree": 0}, "mean_difference": 0.12, "mean_absolute_difference_as_percent_of_the_mean_size": 0.5, "mean_absolute_difference_in_changes_between_members_as_percent_of_their_mean_size": 0.0}, "PBEsol against r²SCAN": {"on_each_member's_sign": {"agree": 2, "disagree": 0}, "on_each_pair's_order": {"agree": 1, "disagree": 0}, "mean_difference": 0.195, "mean_absolute_difference_as_percent_of_the_mean_size": 0.9, "mean_absolute_difference_in_changes_between_members_as_percent_of_their_mean_size": 6.5}, "RPBE against r²SCAN": {"on_each_member's_sign": {"agree": 2, "disagree": 0}, "on_each_pair's_order": {"agree": 1, "disagree": 0}, "mean_difference": -1.65, "mean_absolute_difference_as_percent_of_the_mean_size": 7.4, "mean_absolute_difference_in_changes_between_members_as_percent_of_their_mean_size": 4.7}, "HSE06 against r²SCAN": {"on_each_member's_sign": {"agree": 2, "disagree": 0}, "on_each_pair's_order": {"agree": 1, "disagree": 0}, "mean_difference": -0.155, "mean_absolute_difference_as_percent_of_the_mean_size": 0.7, "mean_absolute_difference_in_changes_between_members_as_percent_of_their_mean_size": 14.0}}}]}